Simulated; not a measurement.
{"formula": "CaGdCuS3", "space_group": "Cmcm", "property": "orbital make-up of the electronic states", "method": {"name": "r²SCAN, with Löwdin's projections of the states", "program": "our DFT code", "known_error": "In our tests on 61 crystals, our DFT code and VASP agreed within 0.05 eV on a centre and 1 point on a share nine times in ten, but another choice of orbitals often changes a share by 10 to 60% of itself, and typically moves a centre by 0.1 eV, or by 0.3 for an early metal's d and 0.7 for a metal's p."}, "notes": ["Our DFT code projects the states on free atoms' orbitals, made orthogonal by Löwdin's method, and our own script averages over energy, so counts and shares are approximate.", "A shell's centre is the mean energy of the middle 80% of its filled states, over all its element's atoms, and its marks are the means around their 10% and 90% points. Its count includes its share of the bonds, so a formally empty shell has one too.", "r²SCAN puts Gd's filled 4f states about 3 eV too high, and its empty ones too low.", "Energies are from the valence-band top, and states are counted down to −12 eV, or −17 for Gd 5d and S 3p. A shell may have gaps between its marks, so its centre is a mean and needn't be a level. Weight in a distant band can pull a mark far out, and the centre too.", "The shares of the highest filled and the lowest empty state are means over any states that are degenerate with them. Those within 0.3 eV can differ, since a flatter band nearby can outweigh that state.", "The rest of the states lies in shells that aren't named, such as most elements' outer s, or in no orbital, as between the atoms. Most metals' empty p shells aren't projected on, so their neighbours' counts and shares take in part of that weight.", "The empty d shell of Ca is projected on for the shares, and not for the counts.", "The d shells of Ca and Gd are wide enough to take in part of the neighbours' states, so their weight in the filled states can be too high.", "These states are calculated without spin–orbit coupling, which would split Gd 4f.", "The remaining notes are on the crystal's structure and ground state.", "The gap in r²SCAN is typically 20 to 30% too narrow, by our tests.", "r²SCAN can choose the wrong magnetic order, or give one to a crystal that really has none."], "caution": "The crystal's structure or ground state is in some doubt; see the notes after the results.", "values": {"filled_shells": {"Gd 5d": {"electrons_per_atom": 2.0, "centre_eV": null, "lower_mark_eV": null, "upper_mark_eV": -1.0}, "Gd 4f": {"electrons_per_atom": 7.1, "centre_eV": -4.61, "lower_mark_eV": -4.7, "upper_mark_eV": -4.4}, "Cu 3d": {"electrons_per_atom": 9.7, "centre_eV": -1.93, "lower_mark_eV": -3.6, "upper_mark_eV": -0.6}, "S 3p": {"electrons_per_atom": 5.0, "centre_eV": -2.9, "lower_mark_eV": -4.5, "upper_mark_eV": -0.8}}, "shares_within_0.3_eV_of_the_valence_band_top_percent": {"S 3p": 52, "Cu 3d": 40, "Gd 5d": 2, "Ca 3d": 2, "Gd 4f": 2, "the rest": 2}, "shares_within_0.3_eV_of_the_conduction_band_bottom_percent": {"Gd 5d": 59, "Ca 3d": 19, "S 3p": 9, "Cu 3d": 4, "Gd 4f": 2, "the rest": 6}, "shares_of_the_highest_filled_state_percent": {"S 3p": 59, "Cu 3d": 34, "Gd 4f": 3, "Ca 3d": 1, "the rest": 3}, "shares_of_the_lowest_empty_state_percent": {"Gd 5d": 59, "Ca 3d": 20, "S 3p": 8, "Cu 3d": 7, "the rest": 6}}, "structure": {"cell": {"a": 3.865, "b": 12.571, "c": 10.37}, "sites": [["Ca", "4c", 0, 0.2461, 0.25], ["Gd", "4a", 0, 0, 0], ["Cu", "4c", 0, 0.5231, 0.25], ["S", "4c", 0, 0.9145, 0.25], ["S", "8f", 0, 0.3591, 0.5791]], "relaxed_in": "r²SCAN", "starting_structure": "a calculated one from the Alexandria database"}, "ground_state": {"method": "r²SCAN", "program": "our DFT code", "energy_above_hull_meV_per_atom": 8, "magnetic_order": "antiferromagnetic", "kind_of_order_is_decided_in_this_method": false}, "notes_on_the_results": {"notes": ["Part of Gd 5d lies far down, among the s bands, which pull its lower mark down to −12.4 eV, and can pull its centre too, which comes out at −4.01 eV, so neither is given as a value.", "The remaining notes are on the crystal's structure and ground state.", "The magnetic order is undecided, since the lowest states are too close to rank with confidence.", "The gap depends on the order: in r²SCAN and on the same k-points, another state, with a net moment of 7.0 μB per formula unit, has a gap that is 0.23 eV narrower."]}, "run_times": {"this_property": ["Our DFT code, r²SCAN single point with density of states, 2 runs (12 atoms, 147 k-points, 1,350-point k-mesh for the density of states, spin-polarised): 2.7 min each on 16 vCPUs.", "Of these, the runs added for the analysis of the shells (methods run: r²SCAN) used 43 vCPU-minutes.", "Of these, the runs added for the analysis of the band edges (methods run: r²SCAN) used 43 vCPU-minutes.", "A calculation may also rest on runs that weren't added for it."]}}